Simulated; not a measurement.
{"formula": "K2ThSeS2", "space_group": "C2/m", "property": "point defect", "of": {"defect": "S vacancy"}, "method": {"name": "HSE06 supercell at one k-point, with the atoms held where r²SCAN+rVV10 left them after a search in PBEsol, and corrected for its size", "program": "VASP 6.6.1, with our DFT code for the band gap and the permittivities, and pydefect 0.10.1 for the correction", "known_error": "Seven anion vacancies' levels were 0.5 eV from measured ones on average."}, "notes": ["Charges from +2 to 0 were calculated, in a supercell of 48 atoms whose images lie 11.7 Å apart. There, at one mean-value k-point, away from Γ, VASP relaxed six defect structures with PBEsol, and then, with r²SCAN+rVV10, the best at each charge that the defect held. A relaxation stops, often at its first step in the second functional, once it is predicted to gain under 4 meV more in the first or 8 meV in the second, and that gain is counted. One that runs out of steps may have up to 50 meV left. The size correction (after Kumagai and Oba) uses a static permittivity of 7.9 to 12.6 by axis.", "The remaining notes are on the crystal's structure and ground state.", "The gap in r²SCAN+rVV10 is typically 20 to 30% too narrow, by our tests."], "caution": "Some of these results are doubtful; see the notes after them.", "values": {"host_band_gap_eV": 3.66, "stable_charges": [2, 1, 0], "further_charges_may_be_stable": true, "transition_levels": [{"charges": "+2/+1", "above_valence_band_eV": 2.22, "below_conduction_band_eV": 1.44}, {"charges": "+1/0", "above_valence_band_eV": 3.12, "below_conduction_band_eV": 0.55}]}, "structure": {"cell": {"a": 7.461, "b": 12.997, "c": 7.827, "beta": 109.2}, "sites": [["K", "2a", 0, 0, 0], ["K", "2d", 0, 0.5, 0.5], ["K", "4g", 0, 0.3378, 0], ["Th", "4h", 0, 0.1721, 0.5], ["Se", "4i", 0.2124, 0, 0.7196], ["S", "8j", 0.2424, 0.1845, 0.291]], "relaxed_in": "r²SCAN+rVV10", "starting_structure": "a calculated one, made by putting other elements into a structure from the Materials Project or the Crystallography Open Database and relaxing it with the learned potential PET-OMat"}, "ground_state": {"method": "r²SCAN+rVV10", "program": "our DFT code", "energy_above_hull_meV_per_atom": 6, "magnetic_order": "none"}, "notes_on_the_results": {"notes": ["VASP then ran HSE06 on three of the defect's structures and on the perfect cell, with the atoms held. Those are the states that were stable in r²SCAN or might become so, and the hybrid hasn't tested any other charge. The valence-band top is the perfect cell's highest level, moved by r²SCAN's step from its k-point to the true top, and the gap of 3.7 eV is HSE06's by our DFT code. These values leave out spin–orbit coupling, which narrows the ground state's gap by 0.06 eV.", "As the Fermi level rises through the gap, the defect's charge goes from +2 to +1, then 0. (+2/+1) lies 2.22 eV above the valence-band top and 1.44 eV below the conduction-band bottom. (+1/0) lies 3.12 eV above the valence-band top and 0.55 eV below the conduction-band bottom. No negative state was found to be stable in the gap.", "Counting from the valence-band top, the study from r²SCAN+rVV10's energies, in the same gap, has (+2/+1) at 1.97 eV; (+1/0) at 3.08 eV.", "At a charge of +2, its 2 nearest Th (at first 2.79 to 2.81 Å away) move about 0.35 Å outwards, and its 3 nearest K (at first 3.12 to 3.39 Å away) move by up to 0.3 Å outwards. At a charge of +1, with one unpaired electron and 64% of the atoms' spin on two Th, its 2 nearest Th (at first 2.79 to 2.81 Å away) move about 0.15 Å outwards, and its 3 nearest K (at first 3.12 to 3.39 Å away) move by up to 0.2 Å outwards and 0.1 Å inwards. At a charge of 0, its 2 nearest Th (at first 2.79 to 2.81 Å away) move by under 0.05 Å on average, and its 3 nearest K (at first 3.12 to 3.39 Å away) move by up to 0.1 Å outwards and 0.2 Å inwards.", "Much of the conduction-band bottom lies on Th, whose 5f levels r²SCAN+rVV10 misplaces, so the defect's levels are less sure than usual. No run was made at a negative charge, since the search stops where PBEsol shows no level of the defect's own for more electrons, so such a state isn't ruled out.", "HSE06 often makes so wide a gap too narrow, by a few tenths of an eV or, in the widest, by over 2 eV, so levels may lie further from one edge or both than is given, and one just inside the true gap may be missed."]}, "run_times": {"this_property": ["Our DFT code, r²SCAN single point, 2 runs (12 atoms): 9 s (3×3×3 k-mesh) and 28 s (108 k-points) on 4 vCPUs (Intel Xeon).", "Our DFT code, r²SCAN single point with band energies (12 atoms, 3×3×3 k-mesh, bands at 69 k-points): 14 s on 16 vCPUs (Intel Xeon).", "Our DFT code, r²SCAN single point with band energies, 2 runs (12 atoms): 16 s (3×3×3 k-mesh, bands at 10 k-points) and 23 s (4×4×4 k-mesh, bands at 4 k-points) on 4 vCPUs (Intel Xeon).", "Our DFT code, HSE06 single point with band energies (12 atoms, 20 k-points, bands at 1 k-point): 59 s on 16 vCPUs (Intel Xeon).", "Our DFT code, r²SCAN DFPT Γ-point phonons, permittivity and Born charges with their ground state (12 atoms, 3×3×3 k-mesh, further k-points of its own for the field's response): 19 s on 16 vCPUs (AMD EPYC).", "pydefect, finite-size charge corrections, 8 runs: 2 to 3 s each on 4 vCPUs (AMD EPYC), summing to 17 s.", "Its runs, timed or not, include those on the perfect crystal, and the semilocal search for the defect's structures."]}}